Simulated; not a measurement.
{"formula": "RaMn2O(PO4)2", "space_group": "C2", "property": "relaxed structure and formation energy", "method": {"name": "r²SCAN+U (U = 1.7 eV on Mn)", "program": "dft", "known_error": "On oxides and halides with a U in our tests, it missed measured formation enthalpies by 0.03 eV per atom and volumes by 1% on average."}, "notes": ["DFT took every step of the relaxation. No distortion of lower symmetry was looked for, except any that an order of spins or orbitals brings, so the crystal may be unstable against one.", "The values with spin–orbit coupling rest on a further run, with no atom moved and the spins started along c. All the others leave it out.", "The hull is built from a list of measured and predicted phases of these elements, in the same method. Most of those were relaxed by a learned potential and then loosely by DFT, which in a few left the potential's cell as it was.", "The energies of the metals with a U, and of O₂, F₂ and Cl₂, each have a shift that is fitted to measured formation enthalpies.", "A label such as O1 counts that element's sites, in the structure's order.", "The formation energy is relative to bcc Ra, Mn's fitted energy, black P (measured enthalpies usually start from red P or else from white P, which lies higher) and O₂'s fitted energy.", "Our list of phases has no other structure of this formula, so none was compared.", "Nearly all the compounds of Ra from which the hull is built are copies of like elements' compounds, so a missing competing phase is likelier than usual.", "Radium has no stable isotope, so this crystal is radioactive.", "In our tests on oxides, the gap in r²SCAN with a U missed measured ones by 0.5 eV on average, and was about as often too wide as too narrow.", "r²SCAN+U can choose the wrong magnetic order, or give one to a crystal that really has none."], "caution": "Some of these results are doubtful; see the notes after them.", "values": {"formation_energy_eV_per_atom": -2.551, "energy_above_hull_meV_per_atom": 26, "band_gap_eV": 1.83, "gap_is_direct": false, "least_direct_gap_eV": 1.84, "density_g_per_cm3": 4.72, "volume_Å3_per_atom": 13.63, "magnetic_order": "ferromagnetic", "kind_of_order_is_decided_in_this_method": false, "net_moment_μB_per_formula_unit": 8.0, "formation_energy_with_spin_orbit_eV_per_atom": -2.549, "band_gap_with_spin_orbit_eV": 1.83, "dimensions_of_bonding": 3, "is_polar": true, "nearest_neighbours_Å": {"P–O": 1.53, "Mn–O": 1.83, "Ra–O": 2.86}, "neighbours": {"Ra": "10 O at 2.86 to 3.15 Å [2 more O at 3.62 Å]", "Mn": "6 O at 1.83 to 2.44 Å [distorted MnO₆ trigonal prism]", "P": "4 O (1 at 1.53, 1 at 1.54 and 2 at 1.55 Å)", "O1": "2 Mn at 1.83 Å (117° apart)", "O2 and O5": "1 P at 1.53 to 1.55 Å, 1 Mn at 2.03 to 2.27 Å (P–O–Mn 101 to 119°) and 2 Ra at 2.86 to 3.15 Å", "O3": "1 P at 1.55 Å and 2 Mn at 1.93 and 2.44 Å", "O4": "1 P at 1.54 Å, 1 Mn at 1.99 Å (P–O–Mn 137°) and 1 Ra at 2.95 Å"}, "shortest_distances_of_other_pairs_Å": {"Mn–Mn": 3.12}, "lowest_mixture_of_other_formulas": [{"formula": "RaMnP2O7", "space_group": "P-1", "share_of_atoms": 0.357, "formation_energy_eV_per_atom": -2.776, "structure_is_by_analogy": true}, {"formula": "RaMn3(PO4)3", "space_group": "Imma", "share_of_atoms": 0.247, "formation_energy_eV_per_atom": -2.594, "structure_is_by_analogy": true}, {"formula": "RaMn(PO4)2", "space_group": "C2/m", "share_of_atoms": 0.234, "formation_energy_eV_per_atom": -2.612, "structure_is_by_analogy": true}, {"formula": "RaMn8O16", "space_group": "P-1", "share_of_atoms": 0.162, "formation_energy_eV_per_atom": -2.059, "structure_is_by_analogy": true}], "energy_above_that_mixture_meV_per_atom": 26}, "structure": {"cell": {"a": 9.133, "b": 5.115, "c": 8.222, "beta": 96.49}, "sites": [["Ra", "2a", 0, 0, 0], ["Mn", "4c", 0.1357, 0.5294, 0.6332], ["P", "4c", 0.179, 0.4933, 0.264], ["O", "2b", 0, 0.715, 0.5], ["O", "4c", 0.0122, 0.4755, 0.2028], ["O", "4c", 0.2071, 0.3857, 0.4406], ["O", "4c", 0.2302, 0.7756, 0.2409], ["O", "4c", 0.2351, 0.8033, 0.8339]], "relaxed_in": "r²SCAN+U (U = 1.7 eV on Mn)", "before_relaxation": {"source": "a guess, made by putting other elements into another crystal's structure, with its cell estimated from like compounds, by learned potentials and a fit to DFT's volumes", "space_group": "C2", "cell": {"a": 8.893, "b": 4.883, "c": 8.481, "beta": 96.24}, "sites": [["Ra", "2a", 0, 0, 0], ["Mn", "4c", 0.142, 0.5296, 0.6317], ["P", "4c", 0.1734, 0.4927, 0.2617], ["O", "2b", 0, 0.7091, 0.5], ["O", "4c", 0.0043, 0.4541, 0.2046], ["O", "4c", 0.2097, 0.3784, 0.4364], ["O", "4c", 0.2117, 0.7889, 0.2445], ["O", "4c", 0.2348, 0.8177, 0.8412]]}}, "notes_on_the_results": {"notes": ["Through its 10 O, Ra shares edges with 2 Ra, 4 Mn and 4 P, and corners with 4 Ra, 2 Mn and 2 P. Through its 6 O, Mn shares edges with 2 Ra and 1 P, and corners with 1 Ra, 3 Mn (Mn–O–Mn 117 to 139°) and 3 P. Through its 4 O, P shares edges with 2 Ra and 1 Mn, and corners with 1 Ra and 3 Mn.", "The relaxed crystal is itself among the listed phases, one built by analogy with a form of BaMn₂P₂O₉.", "The magnetic order is undecided, since the lowest states are too close to rank with confidence.", "Occupations of the d shells' natural orbitals, out of 1 for each spin, with U = 1.7 eV on Mn: Mn, majority 0.99 × 3, 0.98, 0.50 and minority 0.23, 0.10, 0.09, 0.07 × 2.", "The electrons with a U may settle in several states, and this is the lowest that a search found in this cell.", "The band gap is indirect, from the zone-boundary point k = (1, 0, 0) to the zone-boundary point k = (0.5, 0.5, −0.5). Both edges of the gap belong to the majority spin. The least direct gap within one spin lies at the zone-boundary point k = (1, 0, 0). Here k is in the reciprocal axes of the conventional cell."]}, "run_times": {"relaxation_and_ground_state": ["r²SCAN+U single point, 8 runs (14 atoms, spin-polarised): from 24 s (48 k-points) to 79 s (48 k-points, light settings) on 4 vCPUs, summing to 6.7 min.", "r²SCAN+U single point, 13 runs (spin-polarised): from 11 s (28 atoms, 24 k-points, light settings) to 10 min (56 atoms, 64 k-points) on 16 vCPUs, summing to 19 min.", "r²SCAN+U search for the lowest filling of the orbitals, 2 runs (14 atoms, 18 k-points, spin-polarised, light settings): 10 to 27 s each on 4 vCPUs.", "r²SCAN+U relaxation (14 atoms, 48 k-points, spin-polarised, 16 steps): 2.9 min on 16 vCPUs (Intel Xeon).", "r²SCAN+U single point with band energies, 2 runs (14 atoms, 256 k-points, spin-polarised): 69 s (bands at 102 k-points) and 98 s (bands at 34 k-points) on 16 vCPUs (Intel Xeon).", "r²SCAN+U single point with band energies (14 atoms, 36 k-points, bands at 14 k-points, spin-polarised): 78 s on 4 vCPUs (Intel Xeon).", "r²SCAN+U+SOC single point with band energies (14 atoms, 36 k-points, bands at 14 k-points): 2.4 min on 16 vCPUs (Intel Xeon).", "Together these used 7.9 vCPU-hours."]}}